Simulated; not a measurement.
{"material": "amorphous Al₀.₈Sc₀.₂O₁.₅ on GaN", "family": "amorphous insulators on GaN and silicon carbide", "design": {"channel": "GaN", "host": "Al", "guest": "Sc", "share": 0.2, "nitrogen": 0}, "what": "one cell of amorphous Al₀.₈Sc₀.₂O₁.₅", "formula": "Al40Sc10O75", "method": "Quenched from the melt with the learned potential PET-MAD, which also gave the vibrations, and relaxed with its cell in r²SCAN (our DFT code). The gap with vibrations is from one snapshot, so its difference from the gap at rest is noisy. A gap is at Γ. It passes over one filled level for every 20 anions, and up to as many empty ones that are spread over fewer than ten atoms. Our DFT code is version 0.2.0, and VASP is version 6.6.1, in our patched build r10. PET-MAD gives forces in two ways, as the gradient of its energy and by a quicker direct prediction, which needn't agree with it. This cell was quenched with the gradient, and the glasses in the method's own check against measurements with the direct forces. The optical permittivity is from r²SCAN in VASP.", "check_against_measurements": {"summary": "Barriers for holes were compared with 18 photoemission values from three groups, mostly of simple oxides on GaN. A change of insulator within one group's values was 0.63 eV off, against 1.03 eV for predicting no change, but among the metal oxides alone it was hardly better than predicting no change. Barriers for electrons failed the same check (1.6 eV off, no better than no change), and oxynitrides, the interface's own dipole and the other properties are unchecked.", "properties": {"barrier for holes": {"bar": "missed, with an error in a change of 0.63 eV, where 0.5 was allowed and predicting no change gives 1.03", "least_change_taken_as_resolved": "0.65 eV"}}, "failed": {"barrier for electrons": "an error in a change of 1.63 eV, against a bar of 0.50 and 1.60 for predicting no change"}}, "known_limit": "Against 12 measured cases on GaN and SiC, ten of this method's conduction edges were within about 0.8 eV, as often high as low. MgO's was about 3 eV too low, and that of an oxide of Al and Ti 1.5 eV too high. So a change in the barrier for electrons between insulators was no better than predicting none.", "caveats": ["By our own rule, a cell is partly crystallised if its cations' strongest Bragg peak is over half a perfect crystal's. Glassy ones have 0.15 to 0.4 of it, and some lie between.", "The hybrid's gaps of these glasses can miss those of real films by about 2 eV either way. Silica's is 9.9 eV against a measured 8.9 (Afanas'ev and Stesmans, 2000), and MgO's barriers on GaN are 2.3 eV for holes and 0.1 for electrons, against a measured 1.2 and 2.8 (Supardan and colleagues, 2019)."], "quench_ps": 13.8, "partly_crystallised": false, "density_g_cm3": 3.052, "optical_permittivity_zz": 2.931, "gap_ev": {"r2scan": 4.641, "hse06": 5.749, "dielectric_dependent_pbe0": 7.392, "dielectric_dependent_pbe0_with_vibrations": 6.908}, "cations": {"Al": {"anions_around": 4.325, "median_bond_angstrom": 1.784}, "Sc": {"anions_around": 6.1, "median_bond_angstrom": 2.136}}, "largest_force_left_ev_angstrom": 0.017, "structure_from_learned_potential": {"lattice_angstrom": [[11.417, 0.0, 0.0], [0.0, 11.417, 0.0], [0.0, 0.0, 11.417]], "sites_fractional": [["O", 0.6616, 0.0552, 0.0331], ["O", 0.9748, 0.0596, 0.307], ["O", 0.4484, 0.9834, 0.6331], ["O", 0.7839, 0.9347, 0.3794], ["Al", 0.602, 0.0259, 0.6797], ["Sc", 0.0216, 0.6766, 0.2951], ["Al", 0.5118, 0.8248, 0.3024], ["Al", 0.7037, 0.4712, 0.0207], ["O", 0.4477, 0.7115, 0.1905], ["O", 0.0544, 0.7704, 0.1362], ["Al", 0.5861, 0.4061, 0.7708], ["Sc", 0.7139, 0.2047, 0.9323], ["Sc", 0.7007, 0.5973, 0.2876], ["O", 0.7732, 0.3705, 0.5705], ["O", 0.9457, 0.5684, 0.5557], ["O", 0.8134, 0.536, 0.9426], ["O", 0.4472, 0.7338, 0.5976], ["Al", 0.3021, 0.7481, 0.2501], ["Al", 0.1499, 0.812, 0.4762], ["Al", 0.1583, 0.2849, 0.9448], ["O", 0.1907, 0.6826, 0.5588], ["Al", 0.4567, 0.369, 0.9522], ["Al", 0.9862, 0.1536, 0.5652], ["Al", 0.2255, 0.4952, 0.2961], ["O", 0.5658, 0.4835, 0.6429], ["Al", 0.6759, 0.4037, 0.4565], ["Al", 0.4136, 0.9005, 0.0791], ["Al", 0.3316, 0.6353, 0.6063], ["O", 0.2559, 0.9128, 0.5247], ["O", 0.7456, 0.4123, 0.3179], ["O", 0.541, 0.3247, 0.447], ["O", 0.7705, 0.5896, 0.6919], ["O", 0.9562, 0.3104, 0.2414], ["Al", 0.0182, 0.1126, 0.0169], ["O", 0.1917, 0.37, 0.2126], ["Sc", 0.7985, 0.6981, 0.8287], ["O", 0.0606, 0.9793, 0.0756], ["O", 0.4261, 0.4432, 0.09], ["Al", 0.3431, 0.3421, 0.1739], ["Sc", 0.6134, 0.645, 0.6236], ["O", 0.981, 0.9521, 0.8585], ["O", 0.3579, 0.7969, 0.8373], ["O", 0.1135, 0.5441, 0.3834], ["Al", 0.4584, 0.458, 0.4324], ["Al", 0.8882, 0.7173, 0.5664], ["Al", 0.6965, 0.8736, 0.4918], ["Al", 0.0475, 0.3808, 0.1377], ["O", 0.2274, 0.0385, 0.7357], ["Al", 0.0986, 0.5549, 0.534], ["O", 0.4019, 0.1042, 0.4245], ["O", 0.1422, 0.4294, 0.6046], ["O", 0.7033, 0.3048, 0.7789], ["O", 0.2187, 0.0404, 0.2557], ["O", 0.5568, 0.9969, 0.8239], ["O", 0.4381, 0.3613, 0.7998], ["O", 0.9578, 0.6904, 0.9247], ["O", 0.9984, 0.7728, 0.4666], ["O", 0.3589, 0.238, 0.5997], ["Al", 0.0803, 0.0415, 0.7825], ["O", 0.1621, 0.8083, 0.3185], ["Al", 0.4849, 0.1994, 0.5193], ["Al", 0.4118, 0.1609, 0.0332], ["Al", 0.2974, 0.6503, 0.8729], ["O", 0.6333, 0.5624, 0.1276], ["O", 0.0262, 0.5398, 0.1549], ["O", 0.5896, 0.4546, 0.9202], ["O", 0.353, 0.5046, 0.5287], ["Al", 0.8388, 0.0791, 0.371], ["O", 0.8858, 0.797, 0.6979], ["O", 0.0482, 0.4029, 0.9806], ["O", 0.5927, 0.5418, 0.4236], ["O", 0.3976, 0.1941, 0.1881], ["O", 0.429, 0.6299, 0.9593], ["O", 0.7639, 0.1517, 0.2524], ["Al", 0.8605, 0.475, 0.6513], ["O", 0.4615, 0.9546, 0.219], ["O", 0.7757, 0.0963, 0.7637], ["O", 0.8413, 0.15, 0.5069], ["Al", 0.1453, 0.9102, 0.1845], ["Al", 0.0629, 0.3652, 0.7192], ["O", 0.3747, 0.0214, 0.9868], ["O", 0.0984, 0.2213, 0.0931], ["Al", 0.5001, 0.7439, 0.8842], ["O", 0.6499, 0.7709, 0.2687], ["O", 0.2358, 0.6167, 0.2006], ["O", 0.868, 0.1367, 0.0238], ["O", 0.8524, 0.6907, 0.2754], ["Sc", 0.9469, 0.8514, 0.9995], ["Al", 0.7633, 0.2198, 0.6527], ["Al", 0.7834, 0.0588, 0.1253], ["O", 0.6139, 0.7132, 0.7931], ["Al", 0.9672, 0.529, 0.9196], ["Al", 0.4806, 0.5897, 0.1004], ["Al", 0.1241, 0.6399, 0.0867], ["Al", 0.8037, 0.3049, 0.2208], ["O", 0.3698, 0.4359, 0.3085], ["O", 0.1166, 0.1628, 0.4808], ["O", 0.8271, 0.9113, 0.1394], ["Sc", 0.0916, 0.1719, 0.2869], ["Al", 0.7894, 0.8311, 0.2624], ["O", 0.5331, 0.2335, 0.977], ["O", 0.7423, 0.7269, 0.5053], ["Al", 0.8574, 0.9508, 0.7431], ["O", 0.9903, 0.029, 0.656], ["O", 0.7133, 0.9331, 0.6299], ["O", 0.9642, 0.4722, 0.7713], ["O", 0.612, 0.1615, 0.602], ["O", 0.3796, 0.7857, 0.3792], ["Al", 0.37, 0.0691, 0.2797], ["Sc", 0.3124, 0.3918, 0.6821], ["O", 0.7484, 0.3343, 0.0772], ["O", 0.9571, 0.2691, 0.6639], ["O", 0.1762, 0.6154, 0.9502], ["Al", 0.6449, 0.9389, 0.9369], ["O", 0.7761, 0.8709, 0.8924], ["O", 0.0832, 0.1576, 0.8846], ["Al", 0.4142, 0.8683, 0.5206], ["Sc", 0.2626, 0.0904, 0.5592], ["Sc", 0.3747, 0.969, 0.8008], ["O", 0.277, 0.8432, 0.1247], ["O", 0.5373, 0.8418, 0.9989], ["O", 0.5529, 0.8915, 0.4431], ["O", 0.3113, 0.2822, 0.002], ["O", 0.3104, 0.5735, 0.7438], ["O", 0.1884, 0.3364, 0.8008]]}, "structure_after_r2scan": {"lattice_angstrom": [[11.49, 0.145, -0.06], [0.145, 11.271, -0.048], [-0.06, -0.048, 11.466]], "sites_fractional": [["O", 0.6653, 0.054, 0.0301], ["O", 0.9789, 0.0549, 0.3119], ["O", 0.4415, 0.9813, 0.6332], ["O", 0.7816, 0.9329, 0.3789], ["Al", 0.5908, 0.0173, 0.675], ["Sc", 0.022, 0.6778, 0.2926], ["Al", 0.5105, 0.8262, 0.3029], ["Al", 0.7039, 0.4723, 0.0226], ["O", 0.4464, 0.7193, 0.1828], ["O", 0.0542, 0.7722, 0.1369], ["Al", 0.5813, 0.4082, 0.7739], ["Sc", 0.7129, 0.2041, 0.9307], ["Sc", 0.7027, 0.596, 0.2933], ["O", 0.7614, 0.3631, 0.5714], ["O", 0.9451, 0.5619, 0.5561], ["O", 0.8114, 0.5366, 0.9456], ["O", 0.4459, 0.7329, 0.5966], ["Al", 0.3009, 0.7507, 0.2495], ["Al", 0.1468, 0.8147, 0.4755], ["Al", 0.1612, 0.2841, 0.945], ["O", 0.1899, 0.6862, 0.5594], ["Al", 0.4573, 0.3684, 0.9556], ["Al", 0.9833, 0.1665, 0.5652], ["Al", 0.2287, 0.4962, 0.3014], ["O", 0.5495, 0.4871, 0.6498], ["Al", 0.6749, 0.3954, 0.451], ["Al", 0.4148, 0.8915, 0.0808], ["Al", 0.3311, 0.6368, 0.6069], ["O", 0.2533, 0.9149, 0.5215], ["O", 0.7464, 0.4084, 0.3174], ["O", 0.5396, 0.3211, 0.4459], ["O", 0.7686, 0.5756, 0.6908], ["O", 0.9583, 0.3113, 0.2396], ["Al", 0.0192, 0.117, 0.0173], ["O", 0.1944, 0.3707, 0.2162], ["Sc", 0.8005, 0.6924, 0.8226], ["O", 0.0587, 0.9811, 0.0747], ["O", 0.4257, 0.4455, 0.0911], ["Al", 0.3443, 0.3439, 0.1736], ["Sc", 0.6142, 0.6401, 0.6222], ["O", 0.9851, 0.9471, 0.8523], ["O", 0.361, 0.7996, 0.8381], ["O", 0.1133, 0.5443, 0.3843], ["Al", 0.4588, 0.459, 0.4336], ["Al", 0.8887, 0.7132, 0.5621], ["Al", 0.6951, 0.8714, 0.4895], ["Al", 0.0521, 0.3805, 0.1388], ["O", 0.2264, 0.0407, 0.7363], ["Al", 0.0982, 0.559, 0.534], ["O", 0.3969, 0.1028, 0.4244], ["O", 0.1499, 0.4389, 0.6109], ["O", 0.6957, 0.3015, 0.7777], ["O", 0.2173, 0.044, 0.2562], ["O", 0.5564, 0.9976, 0.8216], ["O", 0.4376, 0.3591, 0.8049], ["O", 0.9577, 0.6887, 0.9273], ["O", 0.9977, 0.7704, 0.4657], ["O", 0.3578, 0.2388, 0.5991], ["Al", 0.0796, 0.0421, 0.7813], ["O", 0.1607, 0.8118, 0.3193], ["Al", 0.4799, 0.1979, 0.5163], ["Al", 0.4155, 0.1584, 0.0366], ["Al", 0.3014, 0.6537, 0.8738], ["O", 0.6336, 0.5617, 0.1321], ["O", 0.0297, 0.5417, 0.1541], ["O", 0.59, 0.4524, 0.9238], ["O", 0.3497, 0.5061, 0.5246], ["Al", 0.8421, 0.0752, 0.3719], ["O", 0.8845, 0.793, 0.6942], ["O", 0.0522, 0.405, 0.9818], ["O", 0.5935, 0.5386, 0.4274], ["O", 0.3999, 0.1941, 0.1899], ["O", 0.4348, 0.6299, 0.9568], ["O", 0.7698, 0.15, 0.2507], ["Al", 0.8656, 0.4581, 0.6493], ["O", 0.4605, 0.9549, 0.2186], ["O", 0.781, 0.0973, 0.7624], ["O", 0.8398, 0.1504, 0.5068], ["Al", 0.1429, 0.9139, 0.1857], ["Al", 0.0709, 0.3773, 0.7223], ["O", 0.3783, 0.018, 0.989], ["O", 0.101, 0.2231, 0.0928], ["Al", 0.5041, 0.7425, 0.8814], ["O", 0.6484, 0.7703, 0.27], ["O", 0.2365, 0.6173, 0.2047], ["O", 0.8688, 0.1342, 0.0225], ["O", 0.852, 0.687, 0.2751], ["Sc", 0.9487, 0.8522, 0.9973], ["Al", 0.7468, 0.213, 0.6506], ["Al", 0.786, 0.0571, 0.1226], ["O", 0.6176, 0.7144, 0.7907], ["Al", 0.9638, 0.5276, 0.9242], ["Al", 0.4828, 0.591, 0.0993], ["Al", 0.1273, 0.6403, 0.0874], ["Al", 0.8072, 0.303, 0.2182], ["O", 0.3737, 0.4371, 0.3079], ["O", 0.1134, 0.1716, 0.4814], ["O", 0.8273, 0.9073, 0.1391], ["Sc", 0.0901, 0.1733, 0.2935], ["Al", 0.7864, 0.8289, 0.26], ["O", 0.5339, 0.2313, 0.9812], ["O", 0.7433, 0.722, 0.5016], ["Al", 0.8555, 0.948, 0.7469], ["O", 0.9937, 0.0411, 0.6542], ["O", 0.7086, 0.9297, 0.6288], ["O", 0.9665, 0.4795, 0.7759], ["O", 0.6046, 0.1544, 0.6008], ["O", 0.381, 0.7839, 0.3773], ["Al", 0.3674, 0.0705, 0.2789], ["Sc", 0.3165, 0.3945, 0.6837], ["O", 0.7506, 0.3335, 0.0765], ["O", 0.9604, 0.2974, 0.6508], ["O", 0.1854, 0.622, 0.9544], ["Al", 0.6452, 0.9372, 0.9339], ["O", 0.7786, 0.8726, 0.8867], ["O", 0.0814, 0.1589, 0.8848], ["Al", 0.4111, 0.8669, 0.5186], ["Sc", 0.2586, 0.0926, 0.5612], ["Sc", 0.3734, 0.9728, 0.8041], ["O", 0.2741, 0.8467, 0.1254], ["O", 0.5421, 0.8399, 0.9971], ["O", 0.5505, 0.8911, 0.4445], ["O", 0.3126, 0.2819, 0.0047], ["O", 0.3123, 0.5771, 0.7442], ["O", 0.193, 0.3347, 0.8022]]}, "run_times": ["r²SCAN and HSE06 on the channel's crystal in our DFT code (4 atoms): 11 s on 16 vCPUs (Intel Xeon).", "melt and quench of the insulator on the channel with PET-MAD, 10 runs (302 atoms): 1,037 to 1,952 s each on 16 vCPUs (AMD EPYC, Intel Xeon).", "r²SCAN relaxation of the stack in our DFT code, 10 runs (392 atoms): 285 to 1,495 s each on 16 vCPUs (AMD EPYC, Intel Xeon).", "melt, quench and vibrations of the glass with PET-MAD, on its energy's gradient, 6 runs (125 atoms): 2,497 to 2,616 s each on 4 vCPUs (Intel Xeon).", "r²SCAN relaxation of the glass in our DFT code, 6 runs (125 atoms): 159 to 371 s each on 16 vCPUs (Intel Xeon).", "levels of the glass in our DFT code, once with HSE06 and twice with dielectric-dependent PBE0, 6 runs (125 atoms): 276 to 1,041 s each on 16 vCPUs (Intel Xeon)."]}